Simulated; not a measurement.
{"formula": "BaGaUO5", "space_group": "C2/c", "property": "relaxed structure and formation energy", "method": {"name": "r²SCAN+U (U = 1 eV on uranium)", "program": "dft", "known_error": "On oxides and halides of Ce and uranium in our tests, it missed measured formation enthalpies by 0.04 eV per atom on average."}, "notes": ["A learned potential took the relaxation's first steps, and DFT finished it. No distortion of lower symmetry was looked for, except any that an order of spins or orbitals brings, so the crystal may be unstable against one.", "The values with spin–orbit coupling rest on a further run, with no atom moved and the spins started along c. All the others leave it out.", "The hull is built from a list of measured and predicted phases of these elements, in the same method. Most of those were relaxed by a learned potential and then loosely by DFT, which in a few left the potential's cell as it was.", "The energies of the metals with a U, and of O₂, F₂ and Cl₂, each have a shift that is fitted to measured formation enthalpies.", "A label such as O1 counts that element's sites, in the structure's order.", "Our list of phases has no other structure of this formula, so none was compared.", "The moments on uranium are the spins alone, without the orbital moment, which opposes the spin and is usually as large or larger. The real moments on uranium, and their order, may be quite different, or they may vanish.", "Uranium has no stable isotope, so this crystal is radioactive.", "The formation energy isn't corrected for spin–orbit coupling.", "In our tests on UO₂, CeO₂ and CeF₃, the gap in r²SCAN+U was about 1 to 3 eV too narrow (against the measured gaps in Chen and Kaltsoyannis, J. Phys. Chem. C 126, 11426, 2022; Lukens et al., Chemical Science, 2023; and Itoh et al., Journal of Luminescence, 2009).", "With spin–orbit coupling a gap in r²SCAN+U is usually too narrow, so it needn't be nearer the real one than the gap without.", "r²SCAN+U can choose the wrong magnetic order, or give one to a crystal that really has none."], "caution": "Some of these results are doubtful; see the notes after them.", "values": {"formation_energy_eV_per_atom": -3.088, "energy_above_hull_meV_per_atom": 24, "band_gap_eV": 2.59, "gap_is_direct": true, "least_direct_gap_eV": 2.59, "density_g_per_cm3": 6.67, "volume_Å3_per_atom": 16.35, "magnetic_order": "antiferromagnetic", "kind_of_order_is_decided_in_this_method": true, "net_moment_μB_per_formula_unit": 0.0, "band_gap_with_spin_orbit_eV": 2.24, "dimensions_of_bonding": 3, "is_polar": false, "nearest_neighbours_Å": {"Ga–O": 1.86, "U–O": 2.11, "Ba–O": 2.6}, "neighbours": {"Ba": "9 O (7 at 2.60 to 2.96 and 2 at 3.67 Å) and 1 Ga at 3.45 Å [2 more O at 3.95 Å]", "Ga": "4 O (2 at 1.86 and 2 at 1.87 Å) [GaO₄ tetrahedron, angles 102 to 113°]", "U": "6 O (2 at 2.11, 2 at 2.17 and 2 at 2.19 Å) [UO₆ octahedron, angles 87 to 93°]", "O1": "2 U at 2.11 Å (141° apart) and 1 Ba at 2.60 Å", "O2": "1 Ga at 1.86 Å, 1 U at 2.19 Å and 2 Ba at 2.75 and 2.96 Å", "O3": "1 Ga at 1.87 Å, 1 U at 2.17 Å and 2 Ba at 2.71 and 3.67 Å"}, "shortest_distances_of_other_pairs_Å": {"Ga–U": 3.67, "Ba–U": 3.76, "U–U": 3.97}, "lowest_mixture_of_other_formulas": [{"formula": "Ba2U2O7", "space_group": "Imma", "share_of_atoms": 0.688, "formation_energy_eV_per_atom": -3.538, "structure_is_from": "the Materials Project"}, {"formula": "Ga2O3", "space_group": "C2/m", "share_of_atoms": 0.312, "formation_energy_eV_per_atom": -2.176, "structure_is_from": "the Materials Project"}], "energy_above_that_mixture_meV_per_atom": 24}, "structure": {"cell": {"a": 7.282, "b": 9.84, "c": 7.938, "beta": 113.13}, "sites": [["Ba", "4e", 0, 0.3363, 0.25], ["Ga", "4e", 0, 0.6869, 0.25], ["U", "4a", 0, 0, 0], ["O", "4e", 0, 0.0719, 0.25], ["O", "8f", 0.0943, 0.204, 0.6098], ["O", "8f", 0.193, 0.4319, 0.9041]], "relaxed_in": "r²SCAN+U (U = 1 eV on uranium)", "before_relaxation": {"source": "a calculated one from the Alexandria database", "space_group": "C2/c", "cell": {"a": 7.391, "b": 9.924, "c": 8.028, "beta": 113.78}, "sites": [["Ba", "4e", 0, 0.3341, 0.25], ["Ga", "4e", 0, 0.6868, 0.25], ["U", "4a", 0, 0, 0], ["O", "4e", 0, 0.0684, 0.25], ["O", "8f", 0.091, 0.2046, 0.6072], ["O", "8f", 0.1957, 0.4338, 0.9008]]}}, "notes_on_the_results": {"notes": ["Through its 9 O, Ba shares edges with 4 Ba, 3 Ga and 4 U, and corners with 2 Ga and 2 U. Through its 4 O, Ga shares edges with 3 Ba, and corners with 2 Ba and 4 U. Through its 6 O, U shares edges with 4 Ba, and corners with 2 Ba, 4 Ga and 2 U (U–O–U 141°).", "The formation energy is relative to bcc Ba, α-Ga, uranium's fitted energy and O₂'s fitted energy.", "Occupations of the f shells' natural orbitals, out of 1 for each spin, with U = 1 eV on uranium: U, majority 1.00, 0.24, 0.22, 0.20, 0.09, 0.08, 0.07 and minority 0.19, 0.17, 0.15, 0.08 × 2, 0.07, 0.00. These 5f orbitals are found without spin–orbit coupling, which would mix them, so the real states are combinations of them.", "The electrons with a U may settle in several states, and this is the lowest that a search found in this cell.", "The band gap is direct, at Γ."]}, "run_times": {"relaxation_and_ground_state": ["The learned potential PET-OMat, first guess at the structure, which DFT may not use (16 atoms): 7 s on 4 vCPUs (Intel Xeon).", "r²SCAN+U single point, 14 runs: from 18 s (16 atoms, 24 k-points, light settings) to 2.7 min (32 atoms, 12 k-points, spin-polarised, light settings) on 4 vCPUs (Intel Xeon), summing to 16 min.", "r²SCAN+U single point, 4 runs (spin-polarised): from 34 s (32 atoms, 18 k-points, light settings) to 48 s (16 atoms, 180 k-points) on 16 vCPUs, summing to 2.5 min.", "r²SCAN+U search for the lowest filling of the orbitals, 2 runs (16 atoms, 12 k-points, spin-polarised, light settings): 27 s to 4.2 min each on 4 vCPUs (Intel Xeon).", "r²SCAN+U relaxation (16 atoms, 45 k-points, spin-polarised, 8 steps): 1.9 min on 16 vCPUs (Intel Xeon).", "r²SCAN+U single point with band energies, 3 runs (16 atoms, spin-polarised): from 27 s (24 k-points, bands at 16 k-points) to 44 s (180 k-points, bands at 179 k-points) on 16 vCPUs, summing to 1.8 min.", "r²SCAN+U+SOC single point with band energies, 2 runs (16 atoms, 24 k-points): 2.1 min (bands at 16 k-points) and 9.2 min (with a search for the band edges over many further k-points) on 16 vCPUs (Intel Xeon).", "Together these used 6.1 vCPU-hours."]}}